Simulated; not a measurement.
{"formula": "Dy2SiO4Se", "space_group": "Pbcm", "property": "large polarons", "method": {"name": "r²SCAN, by Fröhlich's model and Feynman's solution of it, from the band masses, the Born charges and the vibrations at Γ", "program": "our DFT code", "known_error": "In our tests on six simple semiconductors and halides, the electrons' coupling lay within 20% of the value that follows from measurements in five (listed by Devreese, arXiv:cond-mat/0004497) and was half of it in CuCl (whose measured phonon we took from memory), and holes, edges of d or f bands and compounds of Pb, Bi or Po weren't tested; none of those tests used our PAW files with 4f in the core."}, "notes": ["Spin–orbit coupling is left out. Where an edge is made of the levels of Se, other than s levels, it can change that carrier's mass severalfold, and the other values change with the mass.", "With 4f held in the core, the band edges are those of the other electrons, and the real crystal may have a 4f level between them.", "Masses are in electron masses, at the polar phonons' energy from each band edge, and α is the Fröhlich coupling. The model leaves out short-range forces, which can trap a carrier whatever its α.", "Here k is in the reciprocal vectors of the cell that is given.", "The remaining notes are on the crystal's structure and ground state.", "Dy is calculated as trivalent, with its 4f electrons held in the core, so their moment and levels are left out. Its PAW file is pslibrary's, regenerated with an added f projector that was set by agreement with VASP.", "The gap in r²SCAN is usually too narrow, but the 4f levels that are left out, above all Pr's and Tb's, can really lie inside a wide gap, and make the real one narrower still."], "values": {"electron_frohlich_coupling": null, "electron_polaron_binding_meV": null, "electron_polaron_mass_m_e": null, "hole_frohlich_coupling": 4.63, "hole_polaron_binding_meV": 206, "hole_polaron_mass_m_e": null, "mean_longitudinal_polar_phonon_meV": 41}, "structure": {"cell": {"a": 5.998, "b": 6.927, "c": 10.76}, "sites": [["Dy", "4c", 0.1079, 0.25, 0], ["Dy", "4d", 0.3687, 0.5292, 0.25], ["Si", "4c", 0.6124, 0.25, 0], ["O", "8e", 0.2245, 0.5691, 0.032], ["O", "8e", 0.4458, 0.2398, 0.6204], ["Se", "4d", 0.076, 0.8752, 0.25]], "relaxed_in": "r²SCAN", "starting_structure": "a calculated one from the Materials Project"}, "ground_state": {"method": "r²SCAN", "program": "our DFT code", "energy_above_hull_meV_per_atom": 0, "magnetic_order_without_4f_moments": "none"}, "notes_on_the_results": {"notes": ["ε∞ is 4.79 and ε₀ is 18.8, and 1/ε∞ − 1/ε₀, as a mean over directions, is 0.155. The longitudinal polar modes that screen most lie between 16 and 120 meV. One mean stands for them only roughly.", "Electrons, at Γ: the conductivity mass is 1.2, and α uses ⟨√m⟩² = 1.2. Summed over the polar modes, α is 3.22, and with a mean phonon of 41 meV the length √(ħ/2mω) is 8.9 Å. The polaron is bound by 139 meV, and its mass is 2.6. With the band's anisotropy, the coupling adds to the polaron's mass, to first order, as α = 3.65 would in a round band. By direction and band, the masses run from about 0.73 to 3.1 or more, so one mass stands for them only roughly. None of these numbers for the electrons counts as a value, since in r²SCAN another valley at the zone-boundary point k = (0.5, 0, 0), or a flat stretch of the band, lies within 0.05 eV of their edge, and the model leaves that out.", "Holes, at Γ: the conductivity mass is 0.94, and α uses ⟨√m⟩² = 2.4. Summed over the polar modes, α is 4.63, and with a mean phonon of 42 meV the length √(ħ/2mω) is 6.2 Å. The polaron is bound by 206 meV, and its mass is 9.6. With the band's anisotropy, the coupling adds to the polaron's mass, to first order, as α = 8.54 would in a round band. By direction and band, the masses run from about 0.33 to 16 or more, so one mass stands for them only roughly. The polaron's mass counts as no value, since at so strong a coupling it rises steeply with any error in α, and the carrier may trap itself.", "Each band within 0.12 eV of an edge is calculated out to 0.4 Å⁻¹ from it, and interpolated smoothly between the calculated directions. The conductivity mass is from the carriers' mean squared speed in those bands, by Boltzmann's weights. Their kT is set to two fifths of the phonons' energy, so that a parabolic band's current would be carried at that energy.", "For the coupling and the range of masses, a band is taken as a parabola in each direction, which understates α and the polaron's mass where it flattens further out. Where it doesn't reach the phonons' energy, the parabola is fitted where it comes nearest to that, and is rough. In the coupling, a split-off band counts by its Boltzmann factor at 300 K, or is left out if it's over 0.04 eV away and flat in some direction. A polaron's mass is the conductivity mass times the factor that Feynman's whole solution gives for the ellipsoid that best fits its band."]}, "run_times": {"this_property": ["Our DFT code, r²SCAN DFPT Γ-point phonons, permittivity and Born charges with their ground state (32 atoms, 24 k-points, 192-point k-mesh for the field's response in a reduced basis): 15 min on 16 vCPUs (AMD EPYC).", "Our DFT code, r²SCAN single point with band energies, 3 runs (32 atoms, 24 k-points): from 9 s (bands at 14 k-points) to 22 s (bands at 56 k-points) on 16 vCPUs (AMD EPYC), summing to 42 s.", "Together these used 4.3 vCPU-hours."]}}